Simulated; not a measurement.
{"formula": "LaIr4Si2", "space_group": "P4_2/mnm", "property": "Mössbauer parameters", "of": {"nucleus": "193Ir"}, "method": {"name": "r²SCAN", "program": "dft", "known_error": "These runs use's own PAW data, which differ from the ground state's."}, "notes": ["Spin–orbit coupling is left out, which can move the gradients at and beside Ir. In our tests it moved some heavy elements' by next to nothing, and Bi's in Bi₂Se₃ by over half."], "values": {"sites": {"Ir": {"isomer_shift_mm_per_s": -0.15, "quadrupole_splitting_mm_per_s": -1.92, "Vzz_1e21_V_per_m2": -12.4, "asymmetry": 0.23, "Vzz_axis": "at right angles to c (towards a neighbouring Ir)"}}}, "structure": {"cell": {"a": 7.696, "c": 3.846}, "sites": [["La", "2a", 0, 0, 0], ["Ir", "8i", 0.1616, 0.5759, 0], ["Si", "4f", 0.2721, 0.2721, 0]], "relaxed_in": "r²SCAN", "starting_structure": "a calculated one from the Alexandria database"}, "ground_state": {"method": "r²SCAN", "program": "dft", "energy_above_hull_meV_per_atom": 95, "magnetic_order": "none"}, "notes_on_the_results": {"notes": ["The parameters are for atoms at rest. Velocities are for the γ ray of 73 keV. The splitting has the sign of eQVzz, for the ground level's tabulated quadrupole moment Q of +751 mb (Stone, IAEA, INDC(NDS)-0833, 2021).", "By Löwdin's projections in the DFT code, Ir's d orbitals hold 7.99 electrons, and dxy + dx²−y² − (dxz + dyz)/2 − dz² is −0.01, with z along the axis of Vzz. These counts move charge from anions to cations, so they compare only between sites with like neighbours, and to about 0.03 electron. A positive imbalance makes Vzz more positive, but uneven p orbitals, which aren't counted, often outweigh it.", "The isomer shift is against Ir metal, from the density at the nucleus by a straight line that is fitted to the measured shifts of 7 sites. So few sites make the known error itself unsure, and five of them are complex ions, which we calculated in salts of our own choice."]}, "run_times": {"this_property": ["r²SCAN single point with electric field gradients (14 atoms, 792 k-points): 70 s on 4 vCPUs (Intel Xeon).", "r²SCAN single point with electric field gradients on a coarser k-mesh as a check (14 atoms, 400 k-points): 40 s on 4 vCPUs (Intel Xeon).", "r²SCAN single point (14 atoms, 400 k-points): 49 s on 4 vCPUs (Intel Xeon).", "Together these used 11 vCPU-minutes."]}}